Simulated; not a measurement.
{"property": "hyperfine couplings of a paramagnetic defect, as ESR and ENDOR would see them", "host": "zinc-blende GaP", "formula": "GaP", "defect": "P on a site of Ga", "symbol": "P_Ga", "charge": 1, "spin_S": "1/2", "method": "Every coupling is calculated by DFT, and not measured, in the plane-wave PAW program VASP 6.6.1 (a patched build), with the tensors as in Szász, Hornos, Marsman and Gali (Phys. Rev. B 88, 075202). Each is under its method's name: the screened hybrid HSE06; DD-PBE0, an unscreened hybrid with a share of 1/ε∞ = 0.107 of exact exchange (with ε∞ from r²SCAN in our DFT code); the meta-GGA r²SCAN; or the GGA PBEsol. With less exact exchange a trapped carrier tends to spread further. The cell has 216 sites, on r²SCAN's lattice from our DFT code, with one mean-value k-point, a cutoff of 280 eV and the PAW files Ga_GW and P_GW. The starting structure and the spin came from an earlier search over sites, shapes and spins, in r²SCAN and HSE06 in our DFT code. HSE06 relaxed it at that spin, aiming at forces under 0.05 eV/Å. Each method was then made self-consistent at that one structure and spin, from HSE06's orbitals. To show the one k-point's error, which is probably smaller in the hybrids, PBEsol was also run on a 2×2×2 Monkhorst–Pack mesh. It leaves out the frozen core's polarisation at Ga and P. No quadrupole coupling is given for Ga, as the field gradient there depends too much on the PAW file or on spin–orbit coupling. The calculation is scalar-relativistic, with no spin–orbit coupling, and so has no g shift and no orbital term. It has no vibrations either. Nuclear spins, moments and abundances are from EasySpin's table, after Stone (IAEA INDC(NDS)-0658 and 0650).", "lab_check": "For nuclei other than transition-metal guests' own, the method passed its check against 73 measured couplings of 45 centres: HSE06's median error in a coupling's size was 7%, with 65 within 30%. DD-PBE0's was 7%, r²SCAN's 10% and PBEsol's 19%. HSE06's median error in 16 measured quadrupole couplings' sizes was 8%, and 58 of 71 centres had the point group of their source's model. Signs weren't checked, and many of the measured values were read from abstracts or from others' tables. Another 8 measured centres have no finished calculation.", "known_error": "In tests in HSE06 on a few centres, the largest coupling of the atom with the most spin changed by up to 7% in a cell twice as large (5 centres, in SiC, AlN, Si₃N₄ and HfO₂), by up to 3% with a higher cutoff and finer grids (9 centres), and by under 1% when relaxed further (10). In the first two of those tests, weaker couplings changed by up to 11% and 6%. All of those were at the Γ point. For five more centres in smaller cells of InGaZnO₄, In₂O₃ and ZnO, three of them at a mean-value point, the higher cutoff and finer grids changed none by over 4%. In narrower gaps the spin reaches further, and the errors are larger: for Se⁺ in Si, in PBEsol, 512 sites on a mesh changed the nearest Si's coupling by about 20%, and a weaker one by over a factor of two. Each PAW file was tested on a few small radicals or free ions, against all-electron X2C in PySCF in the same functional, with the coupling's operator by our own code. Each isotope below has VASP's error in a for the worst test with s-like spin, and for the worst with pure p or d spin, whose a comes from polarisation alone, where there was such a test. Those errors are percentages of the all-electron HSE06 value, and a positive one lies on the side away from zero. With p or d spin, much of r²SCAN's and PBEsol's difference from HSE06 in a is this error in the core's treatment, so b and the atoms' spins compare the functionals more fairly. The field gradients weren't tested in that way. Quadrupole couplings of B, Zn, Ga, Ge and In may be somewhat off. Searching 47 defects again, with three times the random moves, found a state that was over 0.1 eV lower at 5 of their 154 stable charges (3%), all in oxides.", "definitions": "Couplings are for H = S·A·I, with the state's whole spin S, and include the sign of the isotope's magnetic moment. The isotropic part a is the contact term. The axial part b is half of the dipolar principal value of largest size, so an axial tensor has a + 2b along its axis and a − b across it. At g = 2, 28.0 MHz splits a line by 1 mT. Vzz is the electric field gradient's principal value of largest size, and η is |Vxx − Vyy|/|Vzz|. In the methods other than HSE06, b and Vzz are from the principal values whose axes lie nearest to HSE06's. An atom's spin is the net spin, in electrons, of all the space that is nearer to it than to any other atom, so a vacancy's is shared among its neighbours. The parts by angular momentum are those within its PAW sphere, which misses much of a diffuse orbital and can take in some of a neighbour's. Places are in Å from the defect's middle. They and the axes are in the Cartesian frame of the primitive cell below. A small v is a vacancy.", "structure_in_HSE06": {"in_words": "One P lies on a 4-fold site of Ga, with 4 P at 2.25 to 2.57 Å.", "atoms_as_element_x_y_z_spin": ["P 0.00 0.00 0.00 0.17", "P -1.30 1.30 -1.29 0.06", "P 1.29 1.31 1.28 0.06", "P 1.30 -1.29 -1.31 0.06", "P -1.51 -1.47 1.47 0.40"]}, "spin_on_all_atoms_by_element": {"HSE06": {"Ga": 0.13, "P": 0.87}, "DD-PBE0": {"Ga": 0.14, "P": 0.86}, "r²SCAN": {"Ga": 0.12, "P": 0.88}, "PBEsol": {"Ga": 0.17, "P": 0.83}, "PBEsol on the mesh": {"Ga": 0.16, "P": 0.84}}, "isotopes": {"³¹P": {"I": "1/2", "γ/2π_MHz/T": 17.251, "natural_abundance_percent": 100.0, "tests_on_radicals": {"with s-like spin": {"all_electron_a_in_HSE06_MHz": 1159, "VASP's_error_percent": {"HSE06": 2, "r²SCAN": -4, "PBEsol": 3}}, "with pure p spin": {"all_electron_a_in_HSE06_MHz": 131, "VASP's_error_percent": {"HSE06": 14, "r²SCAN": -21, "PBEsol": 31}}, "VASP's_error_in_b_in_HSE06_percent": -1}}, "⁶⁹Ga": {"I": "3/2", "γ/2π_MHz/T": 10.248, "Q_barn": 0.171, "natural_abundance_percent": 60.108, "tests_on_radicals": {"with s-like spin": {"all_electron_a_in_HSE06_MHz": 1783, "VASP's_error_percent": {"HSE06": 1, "r²SCAN": -4, "PBEsol": 1}}, "with pure p spin": {"all_electron_a_in_HSE06_MHz": -310, "VASP's_error_percent": {"HSE06": 6, "r²SCAN": 39, "PBEsol": 2}}, "VASP's_error_in_b_in_HSE06_percent": 3}}}, "about_the_shells": "No symmetry was imposed on the runs. The approximate point group has those of the crystal's operations that keep the nearby atoms within 0.07 Å (0.2 Å in a flexible network, if its bonds match), and the main spins and their couplings within 15%, in HSE06 or on a mesh if one was run. Spins and tensors are averaged over it, since the supercell and its k-point often have less symmetry than the defect. Where they split like nuclei by more than that, the group found is too low. A shell is the nuclei of one element that lie about as far from the defect's middle and whose principal values match within about 5% of the largest, by symmetry or by chance. Its values are their mean, and its place, neighbours and axis are those of one of them. Only the defect's own atoms, those with the most spin and the most strongly coupled are given, and none that lies nearly as close to the defect's image in the next cell. The values are for one frozen structure, whose spin can be gathered on fewer atoms than ESR finds. A real centre that hops or tunnels between like distortions shows their average, and one on another of the host's sites may differ.", "approximate_point_group": "C3v", "shells": [{"nucleus": "³¹P", "count": 1, "role": "the defect's own", "place_Å": "0.00 0.00 0.00", "from_the_nearest_atom_with_the_most_spin_Å": 2.57, "neighbours": "4 P at 2.25 to 2.57 Å", "spin_on_each_atom": {"HSE06": 0.173, "DD-PBE0": 0.168, "r²SCAN": 0.176, "PBEsol": 0.163, "PBEsol on the mesh": 0.162}, "spin_in_its_sphere_in_HSE06": {"s": 0.101, "p": 0.048, "d": 0.003}, "isotropic_a_MHz": {"HSE06": 2267, "DD-PBE0": 2250, "r²SCAN": 2302, "PBEsol": 2183, "PBEsol on the mesh": 2232}, "axial_b_MHz": {"HSE06": 28.7, "DD-PBE0": 25.1, "r²SCAN": 25.6, "PBEsol": 22.0, "PBEsol on the mesh": 21.4}, "principal_values_in_HSE06_MHz": [2325, 2238, 2238], "axis_of_b_in_HSE06": "-0.58 -0.58 0.58"}, {"nucleus": "³¹P", "count": 1, "role": "the one with the most spin in HSE06", "place_Å": "-1.51 -1.47 1.47", "neighbours": "3 Ga at 2.34 to 2.35 Å and 1 P at 2.57 Å", "spin_on_each_atom": {"HSE06": 0.396, "DD-PBE0": 0.364, "r²SCAN": 0.384, "PBEsol": 0.316, "PBEsol on the mesh": 0.318}, "spin_in_its_sphere_in_HSE06": {"s": 0.035, "p": 0.208, "d": 0.002}, "isotropic_a_MHz": {"HSE06": 672, "DD-PBE0": 587, "r²SCAN": 686, "PBEsol": 519, "PBEsol on the mesh": 504}, "axial_b_MHz": {"HSE06": 132, "DD-PBE0": 122, "r²SCAN": 125, "PBEsol": 105, "PBEsol on the mesh": 106}, "principal_values_in_HSE06_MHz": [935, 540, 540], "axis_of_b_in_HSE06": "-0.58 -0.58 0.58"}, {"nucleus": "³¹P", "count": 3, "place_Å": "-1.30 1.30 -1.29", "from_the_nearest_atom_with_the_most_spin_Å": 3.92, "neighbours": "1 P at 2.25 Å and 3 Ga at 2.39 to 2.43 Å", "spin_on_each_atom": {"HSE06": 0.059, "DD-PBE0": 0.063, "r²SCAN": 0.062, "PBEsol": 0.066, "PBEsol on the mesh": 0.067}, "spin_in_its_sphere_in_HSE06": {"s": 0.002, "p": 0.023, "d": 0.003}, "isotropic_a_MHz": {"HSE06": 47.2, "DD-PBE0": 53.7, "r²SCAN": 59.2, "PBEsol": 61.2, "PBEsol on the mesh": 62.3}, "axial_b_MHz": {"HSE06": 16.6, "DD-PBE0": 17.9, "r²SCAN": 17.0, "PBEsol": 18.2, "PBEsol on the mesh": 18.9}, "principal_values_in_HSE06_MHz": [80.4, 32.0, 29.1], "axis_of_b_in_HSE06": "0.48 -0.62 0.62"}, {"nucleus": "⁶⁹Ga", "count": 3, "place_Å": "2.71 2.72 -0.02", "from_the_nearest_atom_with_the_most_spin_Å": 6.14, "neighbours": "4 P at 2.34 to 2.39 Å", "spin_on_each_atom": {"HSE06": 0.014, "DD-PBE0": 0.014, "r²SCAN": 0.013, "PBEsol": 0.015, "PBEsol on the mesh": 0.014}, "spin_in_its_sphere_in_HSE06": {"s": 0.003, "p": 0.003, "d": 0.004}, "isotropic_a_MHz": {"HSE06": 46.6, "DD-PBE0": 45.6, "r²SCAN": 45.6, "PBEsol": 42.5, "PBEsol on the mesh": 37.9}, "axial_b_MHz": {"HSE06": 2.55, "DD-PBE0": 2.45, "r²SCAN": 2.51, "PBEsol": 2.26, "PBEsol on the mesh": 2.17}, "principal_values_in_HSE06_MHz": [51.7, 44.7, 43.4], "axis_of_b_in_HSE06": "-0.36 -0.36 0.86"}, {"nucleus": "⁶⁹Ga", "count": 3, "place_Å": "-5.52 -5.51 0.04", "from_the_nearest_atom_with_the_most_spin_Å": 5.87, "neighbours": "4 P at 2.36 Å", "spin_on_each_atom": {"HSE06": 0.008, "DD-PBE0": 0.008, "r²SCAN": 0.008, "PBEsol": 0.009, "PBEsol on the mesh": 0.008}, "spin_in_its_sphere_in_HSE06": {"s": 0.003, "p": 0.005, "d": 0.001}, "isotropic_a_MHz": {"HSE06": 37.9, "DD-PBE0": 40.4, "r²SCAN": 40.2, "PBEsol": 46.2, "PBEsol on the mesh": 41.6}, "axial_b_MHz": {"HSE06": 2.03, "DD-PBE0": 2.0, "r²SCAN": 2.11, "PBEsol": 1.93, "PBEsol on the mesh": 1.91}, "principal_values_in_HSE06_MHz": [41.9, 36.0, 35.7], "axis_of_b_in_HSE06": "0.48 0.48 0.73"}, {"nucleus": "⁶⁹Ga", "count": 3, "place_Å": "-2.82 -0.05 2.80", "from_the_nearest_atom_with_the_most_spin_Å": 2.34, "neighbours": "4 P at 2.34 to 2.36 Å", "spin_on_each_atom": {"HSE06": 0.013, "DD-PBE0": 0.013, "r²SCAN": 0.01, "PBEsol": 0.014, "PBEsol on the mesh": 0.014}, "spin_in_its_sphere_in_HSE06": {"s": -0.002, "p": -0.002, "d": 0.009}, "isotropic_a_MHz": {"HSE06": -33.1, "DD-PBE0": -26.3, "r²SCAN": -33.4, "PBEsol": -18.5, "PBEsol on the mesh": -21.0}, "axial_b_MHz": {"HSE06": 1.64, "DD-PBE0": 1.59, "r²SCAN": 1.44, "PBEsol": 1.52, "PBEsol on the mesh": 1.43}, "principal_values_in_HSE06_MHz": [-35.7, -33.8, -29.8], "axis_of_b_in_HSE06": "-0.10 0.99 0.10"}, {"nucleus": "⁶⁹Ga", "count": 3, "place_Å": "5.40 5.42 0.03", "from_the_nearest_atom_with_the_most_spin_Å": 9.86, "neighbours": "4 P at 2.36 to 2.37 Å", "spin_on_each_atom": {"HSE06": 0.004, "DD-PBE0": 0.004, "r²SCAN": 0.004, "PBEsol": 0.005, "PBEsol on the mesh": 0.004}, "spin_in_its_sphere_in_HSE06": {"p": 0.002}, "isotropic_a_MHz": {"HSE06": 16.0, "DD-PBE0": 18.7, "r²SCAN": 18.6, "PBEsol": 23.5, "PBEsol on the mesh": 19.6}, "axial_b_MHz": {"HSE06": 0.72, "DD-PBE0": 0.77, "r²SCAN": 0.83, "PBEsol": 0.85, "PBEsol on the mesh": 0.85}, "principal_values_in_HSE06_MHz": [17.4, 15.3, 15.2], "axis_of_b_in_HSE06": "-0.42 -0.42 0.81"}, {"nucleus": "⁶⁹Ga", "count": 6, "place_Å": "2.65 -2.74 0.07", "from_the_nearest_atom_with_the_most_spin_Å": 4.57, "neighbours": "4 P at 2.35 to 2.43 Å", "spin_on_each_atom": {"HSE06": 0.001, "DD-PBE0": 0.001, "r²SCAN": 0.001, "PBEsol": 0.002, "PBEsol on the mesh": 0.002}, "spin_in_its_sphere_in_HSE06": {"p": -0.001, "d": 0.001}, "isotropic_a_MHz": {"HSE06": -4.4, "DD-PBE0": -4.48, "r²SCAN": -4.79, "PBEsol": -3.89, "PBEsol on the mesh": -4.61}, "axial_b_MHz": {"HSE06": -0.47, "DD-PBE0": -0.47, "r²SCAN": -0.62, "PBEsol": -0.43, "PBEsol on the mesh": -0.45}, "principal_values_in_HSE06_MHz": [-5.35, -4.18, -3.68], "axis_of_b_in_HSE06": "0.44 -0.51 0.74"}], "agreement_between_methods": {"about": "Each is against HSE06. The overlap is 1 − Σ|s − s′|/Σ(|s| + |s′|) over all atoms, and is 1 where their spins are the same. The counts and the mean are over the shells above that have a principal value of 5 MHz or more in HSE06, and the mean is of the changes' sizes, in the principal value whose axis lies nearest to that of HSE06's largest.", "DD-PBE0": {"overlap_of_the_atoms'_spins": 0.96, "shells_with_the_same_sign_of_a": "8 of 8", "same_strongest_shell": true, "mean_change_in_the_largest_principal_value_percent": 9}, "r²SCAN": {"overlap_of_the_atoms'_spins": 0.97, "shells_with_the_same_sign_of_a": "8 of 8", "same_strongest_shell": true, "mean_change_in_the_largest_principal_value_percent": 7}, "PBEsol": {"overlap_of_the_atoms'_spins": 0.91, "shells_with_the_same_sign_of_a": "8 of 8", "same_strongest_shell": true, "mean_change_in_the_largest_principal_value_percent": 22}}, "host_crystal": {"space_group": "F-43m", "primitive_cell_Å": ["2.7260 -2.7260 0.0000", "-2.7260 0.0000 -2.7260", "2.7260 2.7260 0.0000"], "supercell_matrix": [[-3, -6, -3], [-3, 0, 3], [-3, 0, -3]], "nearest_image_Å": 16.4}, "run_times": ["a rough start in PBEsol or PBEsol+U, an HSE06 relaxation, and the couplings in HSE06 and then in the three other methods, and in PBEsol on a mesh, in VASP (216 atoms): 3,879 s on 32 vCPUs (Intel Xeon)."]}